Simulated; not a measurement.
{"formula": "BeCdGe2P4", "space_group": "I-4", "property": "point defect", "of": {"defect": "P vacancy"}, "method": {"name": "r²SCAN supercell at one k-point, searched from several starting structures in PBEsol, corrected for its size, and set against HSE06's band edges", "program": "VASP 6.6.1, with our DFT code for the band edges and the permittivity, and pydefect 0.10.1 for the correction", "known_error": "Seven anion vacancies' levels were 0.6 eV from measured ones on average; formation energies were 0.5 eV off for Schottky and Frenkel pairs, nearly all in halides, and a like calculation of neutral oxygen vacancies was 0.8 eV off."}, "notes": ["Charges from +3 to −1 were calculated, in a supercell of 48 atoms whose images lie 10.1 Å apart. There, at one mean-value k-point, away from Γ, VASP relaxed twelve defect structures with PBEsol, and then, with r²SCAN, the best at each charge that the defect held. A relaxation stops, often at its first step in the second functional, once it is predicted to gain under 4 meV more in the first or 8 meV in the second, and that gain is counted. One that runs out of steps may have up to 50 meV left. The size correction (after Kumagai and Oba) uses a static permittivity of 12.0 to 12.4 by axis.", "The remaining notes are on the crystal's structure and ground state.", "The gap in r²SCAN is typically 20 to 30% too narrow, by our tests."], "caution": "Some of these results are doubtful; see the notes after them.", "structure": {"cell": {"a": 5.444, "c": 10.735}, "sites": [["Be", "2a", 0, 0, 0], ["Cd", "2c", 0, 0.5, 0.25], ["Ge", "2b", 0, 0, 0.5], ["Ge", "2d", 0, 0.5, 0.75], ["P", "8g", 0.2247, 0.2538, 0.8854]], "relaxed_in": "r²SCAN", "starting_structure": "a calculated one from the Open Quantum Materials Database"}, "values": {"host_band_gap_eV": 1.72, "stable_charges": [0, -1], "further_charges_may_be_stable": true, "transition_levels": [{"charges": "0/-1", "above_valence_band_eV": 0.72, "below_conduction_band_eV": 0.99}], "formation_energy_with_fermi_level_at_valence_band_top_eV": {"0": 1.48, "-1": 2.21}, "formation_energy_with_fermi_level_in_mid_gap_eV": 1.35, "growth_for_these_energies": {"favours_the_defect": "most", "chemical_potentials_from_elements_at_0_K_eV": {"P": -0.32}, "in_equilibrium_with": ["the phases into which the crystal would decompose, in its place", "elemental Ge", "solid CdGeP₂ from the Materials Project", "solid Cd₃P₂ from the Materials Project"]}, "opposite_growth": {"chemical_potentials_from_elements_at_0_K_eV": {"P": -0.03}, "in_equilibrium_with": ["the phases into which the crystal would decompose, in its place", "solid CdGeP₂ from the Materials Project", "solid CdP₄ from the Materials Project", "solid GeP from the Materials Project"], "adds_to_formation_energy_eV": 0.3}, "unpaired_electrons": {"0": 1, "-1": 0}, "capture_of_a_carrier": {"charge_before": 0, "captures": "electron", "zero_phonon_line_eV": 0.99, "relaxation_energy_eV": 0.21, "mean_phonon_energy_meV": 33, "huang_rhys_factor": 6.4, "classical_barrier_to_nonradiative_capture_eV": 0.74, "emission_peak_if_radiative_eV": 0.78, "emission_width_at_300_K_eV": 0.26}}, "ground_state": {"method": "r²SCAN", "program": "our DFT code", "energy_above_hull_meV_per_atom": 44, "magnetic_order": "none"}, "notes_on_the_results": {"notes": ["Aligned by the mean electrostatic potential, HSE06's valence-band top lies 0.28 eV below r²SCAN's, and its conduction-band bottom 0.18 eV above r²SCAN's, whose gap is 1.26 eV with the supercell's settings. Unless it is said below, a deep level stays put while those edges move, so its depth changes by that edge's shift.", "It isn't clear whether one of its orbitals shifts with a band edge from r²SCAN to HSE06, which leaves its donor level (between 1.40 and 1.72 eV below the conduction-band bottom) unsettled.", "At a charge of +1, its nearest Be (at first 2.22 Å away) moves about 0.55 Å outwards, its 2 nearest Ge (at first 2.32 to 2.36 Å away) move about 0.05 Å inwards, and its nearest Cd (at first 2.50 Å away) moves about 0.65 Å inwards. At a charge of 0, with one unpaired electron and 52% of the atoms' spin on two Ge and one P, its nearest Be (at first 2.22 Å away) moves about 0.55 Å outwards, its 2 nearest Ge (at first 2.32 to 2.36 Å away) move about 0.15 Å inwards, and its nearest Cd (at first 2.50 Å away) moves about 0.65 Å inwards. At a charge of −1, its nearest Be (at first 2.22 Å away) moves about 0.5 Å outwards, its 2 nearest Ge (at first 2.32 to 2.36 Å away) move about 0.2 Å inwards, and its nearest Cd (at first 2.50 Å away) moves about 0.65 Å inwards.", "These energies put the crystal 44 meV per atom above its competing phases of other formulas, so it is taken as level with them, which narrows the chemical potentials' range or fixes them.", "At a charge of 0 the defect can capture an electron from the conduction-band bottom, which frees 0.99 eV. The atoms then move, by 1.7 amu^½ Å in mass-weighted distance, and give 0.21 eV to phonons, so the emission peaks at 0.78 eV. Of that relaxation, 0.04 eV is the correction for the cell's size, mostly for the ions' polarisation beyond it. The motion and its forces are only those within the cell. By the forces that set off that motion, the phonons' mean energy is 33 meV, and so the Huang–Rhys factor is 6.4. That makes the band 0.19 eV wide at half its height in the cold, and 0.26 eV at 300 K. The two states' parabolas cross 0.74 eV up, which is the classical barrier to capture without light. Any error in HSE06's gap passes into these energies. Stiff modes rule the phonons' mean energy, so the Huang–Rhys factor is a lower bound. In our tests in GaN, this method's emission peaks were 0.15 to 0.9 eV too low.", "The energy at a charge of +1 turns on whether one of its orbitals shifts with a band edge from r²SCAN to HSE06, so neither that nor its levels are settled. Whether a charge more positive than 0 is stable isn't known, since that turns on an energy that this method can't give.", "These numbers aren't settled, and are only for information. With the Fermi level at the valence-band top, the formation energy came out at 1.16 eV at a charge of +1. Counted from the valence-band top, the runs put the level (+1/0) at 0.32 eV."]}, "run_times": {"this_property": ["Our DFT code, r²SCAN single point (8 atoms, 75 k-points): 9 s on 4 vCPUs (Intel Xeon Platinum 8259CL).", "Our DFT code, HSE06 single point with band energies (8 atoms, 5×5×5 k-mesh, bands at 4 k-points): 77 s on 16 vCPUs (Intel Xeon).", "Our DFT code, r²SCAN single point with band energies (8 atoms, 128 k-points, bands at 4 k-points): 9 s on 4 vCPUs (Intel Xeon).", "Our DFT code, r²SCAN DFPT Γ-point phonons, permittivity and Born charges with their ground state (8 atoms, 5×5×5 k-mesh, further k-points of its own for the field's response): 23 s on 16 vCPUs (AMD EPYC).", "pydefect, finite-size charge corrections, 16 runs: 2 to 3 s each on 4 vCPUs (AMD EPYC), summing to 39 s.", "Its runs, timed or not, include those on the perfect crystal, and any on an element, but not those behind its hull of competing phases."]}}